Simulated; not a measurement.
{"formula": "LiAgO", "space_group": "I4/mmm", "property": "band gap", "method": {"name": "HSE06, without phonons or spin–orbit coupling, but for the values that name the coupling", "program": "dft", "known_error": "In our tests on 80 compounds of Cu or Ag, HSE06 missed the measured gap by 0.35 eV on average, and was usually too narrow."}, "notes": ["Coordinates of k are in the reciprocal axes of the conventional cell."], "structure": {"cell": {"a": 9.176, "c": 3.757}, "sites": [["Li", "8i", 0.3644, 0, 0], ["Ag", "8h", 0.3386, 0.3386, 0], ["O", "8j", 0.1778, 0.5, 0]], "relaxed_in": "r²SCAN", "starting_structure": "a calculated one from the Materials Project"}, "values": {"band_gap_eV": 2.39, "gap_type": "indirect", "valence_top_at": "zone-boundary point k = (1, 0, 0)", "conduction_bottom_at": "Γ", "least_direct_gap_eV": 3.03, "least_direct_gap_at": "Γ", "band_gap_with_spin_orbit_eV": 2.39}, "ground_state": {"method": "r²SCAN", "program": "dft", "energy_above_hull_meV_per_atom": 0, "band_gap_eV": 1.49, "magnetic_order": "none"}, "notes_on_the_results": {"notes": ["Spin–orbit coupling doesn't change the gap in r²SCAN on this structure, and so is taken not to change HSE06's."]}, "run_times": {"this_property": ["HSE06 single point with band energies (12 atoms, 162 k-points, bands at 3 k-points): 38 s on 16 vCPUs (AMD EPYC).", "r²SCAN+SOC single point with band energies (12 atoms, 81 k-points, with a search for the band edges over many further k-points): 4 s on 16 vCPUs (AMD EPYC).", "Together these used 11 vCPU-minutes.", "Of these, the runs added for a study of the band edges with spin–orbit coupling (methods run: r²SCAN+SOC) used 64 vCPU-seconds.", "A calculation may also rest on runs that weren't added for it."]}}